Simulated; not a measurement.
{"formula": "CuGaCOCl4", "space_group": "P-1", "property": "effective masses", "method": {"name": "r²SCAN+rVV10 without spin–orbit coupling or phonons, as the bare bands' conductivity masses, averaged over each edge's carriers at 300 K", "program": "The DFT code and BoltzTraP2 26.3.1", "known_error": "We have no test on bands as narrow as its holes', whose masses depend strongly on the functional, and whose real carriers often hop as small polarons, while in our tests the electrons' masses of 12 semiconductors were 8% off HSE06's."}, "notes": ["A carrier's mass is the harmonic mean over directions.", "The distance to the next band is the least at one k-point, among the states within 0.1 eV of the edge.", "A density-of-states mass gives the effective density of states at 300 K, and can lie under the conductivity mass where a band isn't parabolic.", "Values are capped at 50 mₑ. A heavier mass is only rough, and the interpolation's noise can make it far too light.", "Coordinates of k are in the reciprocal axes of the conventional cell.", "The remaining notes are on the crystal's structure and ground state.", "r²SCAN binds monovalent Cu in halides too weakly against divalent Cu and the metal, by 0.3 to 0.5 eV for each Cu atom in our tests against measurement. So it makes the real CuCl, CuBr and CuI unstable, and halides with less Cu too stable.", "r²SCAN+rVV10 puts Cu's and Ag's filled d levels too high, so such a compound's gap is typically 1 to 2 eV too narrow, and can close."], "caution": "The crystal's structure or ground state is in some doubt; see the notes after the results.", "structure": {"cell": {"a": 6.909, "b": 6.66, "c": 8.466, "alpha": 69.74, "beta": 84.82, "gamma": 86.34}, "sites": [["Cu", "2i", 0.2426, 0.0258, 0.2264], ["Ga", "2i", 0.2497, 0.2183, 0.761], ["C", "2i", 0.2639, 0.2937, 0.2271], ["O", "2i", 0.2852, 0.4559, 0.237], ["Cl", "2i", 0.017, 0.1828, 0.6112], ["Cl", "2i", 0.2118, 0.5053, 0.8215], ["Cl", "2i", 0.2561, 0.9245, 0.9883], ["Cl", "2i", 0.4794, 0.7903, 0.3949]], "relaxed_in": "r²SCAN+rVV10", "starting_structure": "a calculated one from the Materials Cloud three-dimensional crystals database, as copied in the data set Massive Atomic Diversity"}, "values": {"electron_mass_mₑ": 1.9, "electron_masses_by_direction_mₑ": {"at 5° from a": 1.0, "at 17° from the normal to the ac plane": 2.1, "at 19° from c": 11}, "electron_density_of_states_mass_mₑ": 3.4, "effective_density_of_conduction_states_at_300_K_per_cm3": 1.6e+20, "conduction_bottom_at": "Γ", "distance_to_the_next_conduction_band_eV": 0.02, "hole_mass_mₑ": 19, "hole_masses_by_direction_mₑ": {"at 23° from [1−11]": 13, "at 16° from [10−1]": 16, "at 7° from [110]": "over 50"}, "hole_density_of_states_mass_mₑ": 15, "effective_density_of_valence_states_at_300_K_per_cm3": 1.5e+21, "valence_top_at": "near k = (−0.34, 0.11, 0.08)", "distance_to_the_next_valence_band_eV": 0.0}, "ground_state": {"method": "r²SCAN+rVV10", "program": "dft", "energy_above_hull_meV_per_atom": 75, "magnetic_order": "none"}, "notes_on_the_results": {"notes": ["Holes, whose edge lies at a point near k = (−0.34, 0.11, 0.08): 12.8 mₑ at 23° from [1−11], 15.6 at 16° from [10−1] and 51 at 7° from [110], with a harmonic mean of 18.6. Their density-of-states mass, with all bands and valleys, is 15.1 mₑ. At the edge's own wavevector, the next band lies 0.14 eV lower. Among the states within 0.1 eV of the edge, that vertical distance falls to zero.", "The remaining notes are on the crystal's structure and ground state.", "The crystal's relaxation moved far from the starting structure."]}, "run_times": {"this_property": ["r²SCAN+rVV10 single point with band energies, 6 runs (16 atoms, 32 k-points): from 9 s (bands at 2 k-points) to 25 s (bands at 320 k-points) on 16 vCPUs (AMD EPYC), summing to 1.8 min.", "BoltzTraP2, band interpolation and Boltzmann transport (16 atoms, 11 bands, 598 irreducible k-points): 9 s on 4 vCPUs (Intel Xeon).", "Together these used 29 vCPU-minutes."]}}